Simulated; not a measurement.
{"formula": "Pt5GaSn", "space_group": "P4/mmm", "property": "electric field gradients and quadrupole couplings", "method": {"name": "r²SCAN", "program": "dft", "known_error": "These runs use's own PAW data, which differ from the ground state's."}, "notes": ["The gradients are for atoms at rest. Vzz is the tensor's principal value of largest size. A coupling is the size of eQVzz/h, for the isotope's tabulated quadrupole moment Q (Stone, IAEA, INDC(NDS)-0833, 2021). A site's number counts its element's sites in the structure's order.", "Spin–orbit coupling is left out, which can move the gradients at and beside Pt and Sn. In our tests it moved some heavy elements' by next to nothing, and Bi's in Bi₂Se₃ by over half."], "caution": "Some of these results are doubtful; see the notes after them.", "structure": {"cell": {"a": 4.004, "c": 7.156}, "sites": [["Pt", "1a", 0, 0, 0], ["Pt", "4i", 0, 0.5, 0.2826], ["Ga", "1b", 0, 0, 0.5], ["Sn", "1c", 0.5, 0.5, 0]], "relaxed_in": "r²SCAN", "starting_structure": "a calculated one from the Alexandria database"}, "values": {"sites": {"Pt1": {"Vzz_1e21_V_per_m2": -13.3, "asymmetry": 0.0, "Vzz_axis": "along c"}, "Pt2": {"Vzz_1e21_V_per_m2": -11.4, "asymmetry": 0.07, "Vzz_axis": "at right angles to c"}, "Ga": {"Vzz_1e21_V_per_m2": -0.39, "asymmetry": 0.0, "isotope": "69Ga", "quadrupole_coupling_size_MHz": 1.61, "highest_NQR_line_MHz": 0.805}, "Sn": {"Vzz_1e21_V_per_m2": -1.15, "asymmetry": 0.0}}}, "ground_state": {"method": "r²SCAN", "program": "dft", "energy_above_hull_meV_per_atom": 50, "magnetic_order": "none"}, "notes_on_the_results": {"notes": ["By Löwdin's projections in the DFT code, Pt1's d orbitals hold 9.11 electrons, and dxy + dx²−y² − (dxz + dyz)/2 − dz² is +0.01, with z along the axis of Vzz; Pt2's d orbitals hold 9.05 electrons, and dxy + dx²−y² − (dxz + dyz)/2 − dz² is +0.08, with z along the axis of Vzz. These counts move charge from anions to cations, so they compare only between sites with like neighbours, and to about 0.03 electron. A positive imbalance makes Vzz more positive, but uneven p orbitals, which aren't counted, often outweigh it.", "The gradient at Pt1 and Pt2 is what is left of large parts that cancel.", "At Ga and Sn, a coarser mesh of k-points may change the gradient by up to a quarter, or by 0.04 × 10²¹ V/m² where it is small.", "We haven't compared a gradient at Pt1 and Pt2 with measurement, so the known error doesn't cover it."]}, "run_times": {"this_property": ["r²SCAN single point with electric field gradients (7 atoms, 3,200 k-points): 1.7 min on 4 vCPUs (Intel Xeon).", "r²SCAN single point with electric field gradients on a coarser k-mesh as a check (7 atoms, 1,536 k-points): 46 s on 4 vCPUs (Intel Xeon).", "r²SCAN single point (7 atoms, 720 k-points): 28 s on 4 vCPUs (Intel Xeon).", "Together these used 12 vCPU-minutes."]}}